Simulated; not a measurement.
{"formula": "Ag2CdSiSe2S2", "space_group": "C2", "property": "point defect", "of": {"defect": "F on S's site"}, "method": {"name": "r²SCAN supercell at one k-point, searched from several starting structures in PBEsol, corrected for its size, and set against HSE06's band edges", "program": "VASP 6.6.1, with our DFT code for the band edges and the permittivity, and pydefect 0.10.1 for the correction"}, "notes": ["Charges from +1 to −1 were calculated, in a supercell of 48 atoms whose images lie 10.8 Å apart. There, at one mean-value k-point, away from Γ, VASP relaxed twelve defect structures with PBEsol, and then, with r²SCAN, the best at each charge that the defect held. A relaxation stops, often at its first step in the second functional, once it is predicted to gain under 4 meV more in the first or 8 meV in the second, and that gain is counted. One that runs out of steps may have up to 50 meV left. The size correction (after Kumagai and Oba) uses a static permittivity of 8.7 to 10.2 by axis.", "F₂ is taken as no richer than at 1000 K and 1 bar, and all else is at 0 K.", "Only the nearest neighbours are listed, so longer bonds may be left out.", "The remaining notes are on the crystal's structure and ground state.", "r²SCAN puts Cu's and Ag's filled d levels too high, so such a compound's gap is typically 0.6 to 1.1 eV too narrow, and can close."], "caution": "Some of these results are doubtful; see the notes after them.", "structure": {"cell": {"a": 13.061, "b": 5.675, "c": 5.685, "beta": 115.06}, "sites": [["Ag", "4c", 0.2498, 0, 0.2875], ["Cd", "2a", 0, 0.5184, 0], ["Si", "2b", 0, 0.0255, 0.5], ["Se", "4c", 0.1207, 0.7959, 0.8344], ["S", "4c", 0.1065, 0.2337, 0.3819]], "relaxed_in": "r²SCAN", "starting_structure": "a calculated one from the Open Quantum Materials Database"}, "values": {"host_band_gap_eV": 1.72, "stable_charges": [1, -1], "transition_levels": [{"charges": "+1/-1", "above_valence_band_eV": 1.26, "below_conduction_band_eV": 0.46}], "formation_energy_with_fermi_level_at_valence_band_top_eV": {"+1": 0.3, "0": 1.69, "-1": 2.81}, "formation_energy_with_fermi_level_in_mid_gap_eV": 1.15, "growth_for_these_energies": {"favours_the_defect": "most", "chemical_potentials_from_elements_at_0_K_eV": {"F": -3.97, "S": -0.63}, "in_equilibrium_with": ["the phases into which the crystal would decompose, in its place", "elemental Ag", "solid CdSe from the Materials Project", "solid SiS₂ from the Materials Project", "solid Ag₈SiSe₆ from Alexandria", "solid Ag₂CdSiS₄ (structure by analogy)", "solid SiF₄ from the Materials Project"]}, "capture_of_a_carrier": {"charge_before": -1, "captures": "hole", "zero_phonon_line_eV": 1.12, "relaxation_energy_eV": 0.28, "mean_phonon_energy_meV": 26, "huang_rhys_factor": 10.9, "classical_barrier_to_nonradiative_capture_eV": 0.62, "emission_peak_if_radiative_eV": 0.84, "emission_width_at_300_K_eV": 0.3}}, "ground_state": {"method": "r²SCAN", "program": "our DFT code", "energy_above_hull_meV_per_atom": 33, "magnetic_order": "none"}, "notes_on_the_results": {"notes": ["Aligned by the mean electrostatic potential, HSE06's valence-band top lies 0.44 eV below r²SCAN's, and its conduction-band bottom 0.19 eV above r²SCAN's, whose gap is 1.09 eV with the supercell's settings. Unless it is said below, a deep level stays put while those edges move, so its depth changes by that edge's shift.", "The level (+1/−1) takes more than one electron at once (negative U), and there the charge 0 lies 0.13 eV higher.", "At a charge of +1, it has 1 Si at 1.61 Å, where S had 1 Si at 2.14 Å, 2 Ag at 2.52 Å and 1 Cd at 2.59 Å (of which 2 Ag are now 3.69 to 3.77 Å away and 1 Cd is now 3.39 Å away), and lies 0.7 Å off the site, and 2 Ag atoms have moved 0.7 to 0.8 Å away from the defect's site. At a charge of −1, it has 1 Si at 1.61 Å, where S had 1 Si at 2.14 Å, 2 Ag at 2.52 Å and 1 Cd at 2.59 Å (of which 2 Ag are now 2.94 to 3.02 Å away and 1 Cd is now 2.83 Å away), and lies 1.0 Å off the site, and 2 Ag atoms have moved 1.1 to 1.4 Å off their sites.", "These energies put the crystal 33 meV per atom above its competing phases of other formulas, so it is taken as level with them, which narrows the chemical potentials' range or fixes them.", "At a charge of −1 the defect can capture a hole from the valence-band top, which frees 1.12 eV. The atoms then move, by 5.1 amu^½ Å in mass-weighted distance, and give 0.28 eV to phonons, so the emission peaks at 0.84 eV. Of that relaxation, 0.08 eV is the correction for the cell's size, mostly for the ions' polarisation beyond it. The motion and its forces are only those within the cell. By the forces that set off that motion, the phonons' mean energy is 26 meV, and so the Huang–Rhys factor is 11. That makes the band 0.20 eV wide at half its height in the cold, and 0.30 eV at 300 K. The two states' parabolas cross 0.62 eV up, which is the classical barrier to capture without light. Any error in HSE06's gap passes into these energies. This capture is at the level (0/−1), 1.12 eV above the valence-band top and 0.59 eV below the conduction-band bottom. That isn't among the levels above, since the state at a charge of 0 misses being stable by 0.13 eV where it comes nearest. In that state, with one unpaired electron and 62% of the atoms' spin on two Ag, one Cd and two Se, it has 1 Si at 1.62 Å, where S had 1 Si at 2.14 Å, 2 Ag at 2.52 Å and 1 Cd at 2.59 Å (of which 2 Ag are now 2.80 to 2.93 Å away and 1 Cd is now 3.00 Å away), and lies 0.9 Å off the site, and 2 Ag atoms have moved 1.1 to 1.4 Å off their sites. Stiff modes rule the phonons' mean energy, so the Huang–Rhys factor is a lower bound. In our tests in GaN, this method's emission peaks were 0.15 to 0.9 eV too low."], "on_the_method": {"known_error": "Twenty donors' levels were 0.15 eV from measured ones on average, but the seven deeper than 0.1 eV were 0.4 off and the worst 1.4; formation energies were 0.5 eV off for Schottky and Frenkel pairs, nearly all in halides, and a like calculation of neutral oxygen vacancies was 0.8 eV off."}}, "run_times": {"this_property": ["Our DFT code, r²SCAN single point (8 atoms, 48 k-points): 9 s on 4 vCPUs (Intel Xeon 6975P-C).", "Our DFT code, HSE06 single point with band energies (8 atoms, 75 k-points, bands at 2 k-points): 75 s on 16 vCPUs (AMD EPYC).", "Our DFT code, r²SCAN single point with band energies (8 atoms, 5×5×5 k-mesh, bands at 4 k-points): 21 s on 4 vCPUs (AMD EPYC).", "Our DFT code, r²SCAN DFPT Γ-point phonons, permittivity and Born charges with their ground state (8 atoms, 128 k-points, further k-points of its own for the field's response): 4.7 min on 16 vCPUs (Intel Xeon).", "pydefect, finite-size charge corrections, 12 runs: 2 to 4 s each on 4 vCPUs (AMD EPYC), summing to 37 s.", "Its runs, timed or not, include those on the perfect crystal, and any on an element, but not those behind its hull of competing phases."]}}